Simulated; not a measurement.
{"formula": "Mg4Pd3Pt", "space_group": "R-3m", "property": "orbital make-up of the electronic states", "method": {"name": "r²SCAN, with Löwdin's projections of the states", "program": "our DFT code", "known_error": "In our tests on 61 crystals, our DFT code and VASP agreed within 0.05 eV on a centre and 1 point on a share nine times in ten, but another choice of orbitals often changes a share by 10 to 60% of itself, and typically moves a centre by 0.1 eV, or by 0.3 for an early metal's d and 0.7 for a metal's p."}, "notes": ["Our DFT code projects the states on free atoms' orbitals, made orthogonal by Löwdin's method, and our own script averages over energy, so counts and shares are approximate.", "A shell's centre is the mean energy of the middle 80% of its filled states, over all its element's atoms, and its marks are the means around their 10% and 90% points. Its count includes its share of the bonds, so a formally empty shell has one too.", "Energies are from the Fermi level, and states are counted down to −12 eV. A shell may have gaps between its marks, so its centre is a mean and needn't be a level. Weight in a distant band can pull a mark far out, and the centre too.", "Densities of states are of both spins, and are converged to about 5%, except beside narrow peaks and in dips. Those at the Fermi level are averaged over about 0.1 eV, so beside a steep edge they take in its tail.", "These states are calculated without spin–orbit coupling, which would split Pt 5d."], "caution": "Some of these results are doubtful; see the notes after them.", "structure": {"cell": {"a": 4.453, "c": 21.822}, "sites": [["Mg", "6c", 0, 0, 0.1256], ["Mg", "6c", 0, 0, 0.3756], ["Pd", "3a", 0, 0, 0], ["Pd", "6c", 0, 0, 0.2505], ["Pt", "3b", 0, 0, 0.5]], "relaxed_in": "r²SCAN", "starting_structure": "a calculated one from the Alexandria database"}, "values": {"filled_shells": {"Pd 4d": {"electrons_per_atom": 9.7, "centre_eV": -3.24, "lower_mark_eV": -4.5, "upper_mark_eV": -2.1}, "Pt 5d": {"electrons_per_atom": 9.4, "centre_eV": -3.38, "lower_mark_eV": -4.7, "upper_mark_eV": -2.1}}, "states_at_the_fermi_level_per_eV_per_atom": 0.36, "mean_states_per_eV_per_atom_in_ranges_from_the_fermi_level": {"−1.5 to 0 eV": 0.26, "−0.3 to 0 eV": 0.37, "0 to 0.3 eV": 0.35, "0 to 1.5 eV": 0.3}, "shares_at_the_fermi_level_percent": {"Pd 4d": 22, "Pt 5d": 8, "the rest": 70}, "states_at_the_fermi_level_per_eV_per_atom_of_its_element": {"Pd 4d": 0.21, "Pt 5d": 0.24}}, "ground_state": {"method": "r²SCAN", "program": "our DFT code", "energy_above_hull_meV_per_atom": 1, "magnetic_order": "none"}, "notes_on_the_results": {"notes": ["Within 1.5 eV of the Fermi level the density of states, per eV and atom and averaged over about 0.1 eV, is highest (0.46) at the lower end of that range. Within 1.5 eV of the Fermi level it is lowest (0.17) at −0.55 eV.", "The rest of the states lies in shells that aren't named, such as most elements' outer s, or in no orbital, as between the atoms. At the Fermi level it is so large that the named shells are a poor description. Most metals' empty p shells aren't projected on, so their neighbours' counts and shares take in part of that weight."]}, "run_times": {"this_property": ["Our DFT code, r²SCAN single point with density of states (8 atoms, 9×9×9 k-mesh, 17×17×17 k-mesh for the density of states): 19 s on 16 vCPUs (AMD EPYC)."]}}